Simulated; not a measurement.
{"formula": "NiInCr4Se8", "space_group": "F-43m", "property": "relaxed structure and formation energy", "method": {"name": "r²SCAN", "program": "dft", "known_error": "On compounds other than oxides and halides in our tests, it missed measured formation enthalpies by 0.06 eV per atom and volumes by 1.6% on average. Its competing phases and elements may have used one too. Put on one zero, their energies agreed within 0.13 meV per atom in nine of ten, but about one magnetic run in fifty ended in another state."}, "notes": ["A learned potential took the relaxation's first steps, and DFT finished it. No distortion of lower symmetry was looked for, except any that an order of spins or orbitals brings, so the crystal may be unstable against one.", "The hull is built from a list of measured and predicted phases of these elements, in the same method. Most of those were relaxed by a learned potential and then loosely by DFT, which in a few left the potential's cell as it was.", "In our tests the cohesive energies of 22 transition metals missed by 0.4 eV per atom on average, and a compound carries its elements' errors in proportion.", "A label such as Se1 counts that element's sites, in the structure's order.", "Our list of phases has no other structure of this formula, so none was compared.", "Its gap is called direct or indirect in the zone of the magnetic cell, which is twice as large as the crystal's primitive cell and folds its bands.", "r²SCAN's large moments can open a gap in a chalcogenide or pnictide of Fe, Co or Ni that is really a metal, as FeSe is, though a real gap may also be over twice as wide.", "r²SCAN can choose the wrong magnetic order, or give one to a crystal that really has none."], "structure": {"cell": {"a": 10.596}, "sites": [["Ni", "4a", 0, 0, 0], ["In", "4c", 0.25, 0.25, 0.25], ["Cr", "16e", 0.6304, 0.6304, 0.6304], ["Se", "16e", 0.3895, 0.3895, 0.3895], ["Se", "16e", 0.8693, 0.8693, 0.8693]], "relaxed_in": "r²SCAN", "before_relaxation": {"source": "a calculated one, made by putting other elements into a structure from the Materials Project or the Crystallography Open Database and relaxing it with the learned potential PET-OMat", "space_group": "F-43m", "cell": {"a": 10.632}, "sites": [["Ni", "4a", 0, 0, 0], ["In", "4c", 0.25, 0.25, 0.25], ["Cr", "16e", 0.6296, 0.6296, 0.6296], ["Se", "16e", 0.3905, 0.3905, 0.3905], ["Se", "16e", 0.8681, 0.8681, 0.8681]]}}, "values": {"formation_energy_eV_per_atom": -0.753, "energy_above_hull_meV_per_atom": 0, "cohesive_energy_eV_per_atom": 3.7, "band_gap_eV": 0.42, "gap_is_direct": false, "least_direct_gap_eV": 0.51, "density_g_per_cm3": 5.66, "volume_Å3_per_atom": 21.25, "magnetic_order": "antiferromagnetic", "kind_of_order_is_decided_in_this_method": true, "net_moment_μB_per_formula_unit": 0.0, "dimensions_of_bonding": 3, "is_polar": false, "nearest_neighbours_Å": {"Ni–Se": 2.4, "Cr–Se": 2.53, "In–Se": 2.56}, "neighbours": {"Ni": "4 Se at 2.40 Å [NiSe₄ tetrahedron]", "In": "4 Se at 2.56 Å [InSe₄ tetrahedron]", "Cr": "6 Se (3 at 2.53 and 3 at 2.57 Å) [CrSe₆ octahedron, angles 80 to 95°]", "Se1": "1 In at 2.56 Å and 3 Cr at 2.57 Å", "Se2": "1 Ni at 2.40 Å and 3 Cr at 2.53 Å"}, "shortest_distances_of_other_pairs_Å": {"Cr–Cr": 3.59}, "lowest_mixture_of_other_formulas": [{"formula": "Cr2Se3", "space_group": "R-3", "share_of_atoms": 0.714, "formation_energy_eV_per_atom": -0.834, "structure_is_from": "the Materials Project"}, {"formula": "In2Se3", "space_group": "P6_1", "share_of_atoms": 0.179, "formation_energy_eV_per_atom": -0.692, "structure_is_from": "the Materials Project"}, {"formula": "Ni3Se2", "space_group": "R32", "share_of_atoms": 0.089, "formation_energy_eV_per_atom": -0.289, "structure_is_from": "the Materials Project"}, {"formula": "Ni", "share_of_atoms": 0.018}], "energy_above_that_mixture_meV_per_atom": -8}, "notes_on_the_results": {"notes": ["Through its 4 Se, Ni shares corners with 12 Cr. Through its 4 Se, In shares corners with 12 Cr. Through its 6 Se, Cr shares edges with 6 Cr, and corners with 3 Ni and 3 In.", "The formation energy is relative to ferromagnetic fcc Ni, tetragonal In, antiferromagnetic bcc Cr and trigonal Se.", "In its magnetic order, a distortion strains the crystal by up to 1.8% and shifts atoms by up to 0.07 Å, which is averaged out in the structure that is given. Before that averaging, Cr has 6 Se (2 at 2.52, 2 at 2.55 and 2 at 2.58 Å)."]}, "run_times": {"relaxation_and_ground_state": ["The learned potential PET-OMat, first guess at the structure, which DFT may not use (14 atoms): 6 s on 4 vCPUs (AMD EPYC).", "r²SCAN single point, 4 runs (14 atoms, spin-polarised): from 27 s (3×3×3 k-mesh) to 85 s (128 k-points, light settings) on 4 vCPUs, summing to 3.1 min.", "r²SCAN single point, 2 runs (spin-polarised): 35 s (14 atoms, 7×7×7 k-mesh) and 66 s (28 atoms, 64 k-points, light settings) on 16 vCPUs.", "r²SCAN relaxation (14 atoms, 5×5×5 k-mesh, spin-polarised, 5 steps): 2.5 min on 16 vCPUs (AMD EPYC).", "r²SCAN single point, 7 runs: from 20 s (14 atoms, 5×5×5 k-mesh, light settings) to 4.8 min (28 atoms, 150 k-points, spin-polarised) on 4 vCPUs, summing to 11 min.", "r²SCAN single point, 6 runs (spin-polarised, light settings): from 22 s (14 atoms, 5×5×5 k-mesh) to 54 s (28 atoms, 64 k-points) on 16 vCPUs (AMD EPYC), summing to 3.4 min.", "r²SCAN single point (28 atoms, 150 k-points, spin-polarised): 5 s on one H100 GPU.", "r²SCAN relaxation, 3 runs (28 atoms, spin-polarised, 5 steps): from 43 s (36 k-points) to 79 s (64 k-points) on 16 vCPUs, summing to 3.3 min.", "r²SCAN single point with band energies, 2 runs (28 atoms, 64 k-points, spin-polarised): 54 s (bands at 28 k-points) and 1.7 min (bands at 64 k-points) on 16 vCPUs (AMD EPYC).", "Together these used 4.5 vCPU-hours and 5 s of an H100."]}}